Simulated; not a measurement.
{"formula": "U2Co2Sn", "space_group": "P4/mbm", "property": "optical response and colour of a metal", "method": {"name": "r²SCAN", "program": "dft", "known_error": "In our tests on 21 metals, its reflectance near 633 nm missed the measured one by 4 percentage points in the median, but by 19 to 28 in copper, TiN and AuAl₂, and in an earlier test by 38 in VN."}, "notes": ["The spectrum is that of independent particles, without local fields or spin–orbit coupling. The free electrons' damping isn't calculated, but taken as 0.1 eV. The transitions between bands are smeared by 0.1 eV, and their lifetimes, which would smooth peaks and dips, are left out.", "A reflectance is a flat surface's at normal incidence, and the colour is that of its mirror reflection in daylight. They and ε are means over polarisations. The film is free-standing and has that mean ε, and the sunlight is AM1.5G. The sphere is far smaller than the wavelength, and a value for a range is a mean over photon energy.", "These are the figures of the magnetic order that is given, and can change much with that order. The plasma energy and colour can be far off if the moments are false. Correlation, which makes the electrons of a narrow f band heavier, is left out, so the real plasma energies are probably lower. r²SCAN misplaces the f levels of uranium, so the transitions from or to them are unreliable.", "The lowest plasmon is taken as the first energy at which ε₁ rises through zero with an ε₂ under 2, or under 5 if that zero is sharp. The strongest peak of energy loss can lie far higher. Over 8 eV ε₁ often grazes zero, so the plasmon can be many eV wide, and another zero could have counted. Its energy hasn't been tested against measurement.", "The remaining notes are on the crystal's structure and ground state.", "r²SCAN puts the magnetic metals Cr, Fe and Co too low in energy beside many of their compounds, so one that has been made can seem unstable, most of all where that element is among its competing phases.", "A partly filled 5f shell has several states in r²SCAN, and a calculation can end in one that is up to 0.1 eV per atom above the lowest, with another gap and another ranking of the magnetic orders. In our tests, r²SCAN's volumes for metals with moments on uranium ran from 4% too small to 7% too large.", "DFT can miss strong correlation in the 5f bands of uranium, so the real states at the Fermi level may be quite different.", "r²SCAN can give a metal moments that are too large, or that the real one lacks, and can choose the wrong order."], "caution": "The crystal's structure or ground state is in some doubt; see the notes after the results.", "values": {"unscreened_plasma_energy_of_free_electrons_eV": 2.89, "least_unscreened_plasma_energy_over_polarisations_eV": 2.75, "polarisation_of_plasmon_and_onset": "along c", "lowest_plasmon_eV": 15.43, "interband_onset_eV": null, "reflectance_percent": {"450 nm": 55, "550 nm": 57, "633 nm": 58, "650 nm": 58}, "permittivity_at_633_nm": {"ε1": 1.6, "ε2": 28}, "interband_ε2": {"0.5 eV": 87, "0.75 eV": 57, "1 eV": 41, "1.25 eV": 32, "1.5 eV": 32, "2 eV": 27, "3 eV": 16, "5 eV": 11}, "colour_CIELAB": {"L*": 80, "a*": 0, "b*": 2, "C*": 2}, "sunlight_absorbed_by_an_opaque_piece_percent": 41, "daylight_through_a_10_nm_film_percent": 17, "width_of_hyperbolic_range_eV": 0.0, "absorption_of_a_small_sphere_in_water_um2_per_um3": {"400 to 700 nm": 12, "700 to 1350 nm": 4.2}, "mean_interband_ε2_from_800_to_2500_nm": 46}, "structure": {"cell": {"a": 7.268, "c": 3.54}, "sites": [["U", "4g", 0.1642, 0.6642, 0], ["Co", "4h", 0.3625, 0.8625, 0.5], ["Sn", "2b", 0, 0, 0.5]], "relaxed_in": "r²SCAN", "starting_structure": "a calculated one from the Materials Project"}, "ground_state": {"method": "r²SCAN", "program": "dft", "energy_above_hull_meV_per_atom": 32, "magnetic_order": "ferrimagnetic"}, "notes_on_the_results": {"notes": ["The free electrons' plasma energy is 2.89 eV (2.8 across c and 3.2 along c). The plasmon is given for light polarised along c, where the crystal conducts best. That polarisation's ε₁ first rises through zero at 0.89 eV, but with an ε₂ of 47 that is too damped to count as a plasmon. The lowest zero that is sharp, or has little loss, is the plasmon at 15.43 eV.", "For light polarised along c, the ε₂ of the transitions between bands is already over 1 at 0.3 eV, the lowest energy that is looked at, so no onset is given. A clear window, in which it stays under 1 just above the plasmon, is looked for only where the plasmon lies under 5 eV.", "At 633 nm, by axis, ε is −0.11 + 28i across c and 5.1 + 27i along c. Depending on the polarisation, it reflects 59% across c and 56% along c, a contrast of 3 points.", "The absorption of a small sphere of it in water has no strong, clear peak between 0.5 and 5 eV, but rises to 48 μm² per μm³ by 5 eV. The sphere's plasmon needs ε₁ near −3.5 and a small ε₂.", "From 1.96 eV to 2.51 eV, ε₁ is negative for one polarisation and positive for another, and that is the widest of several such stretches. But to count as hyperbolic it has to be larger in size than ε₂ in both, and no such range is 0.05 eV wide. Within that stretch it comes nearest at 2.40 eV, where ε is −2.4 + 22i across c and 3.0 + 28i along c.", "The remaining notes are on the crystal's structure and ground state.", "The ground state's moments on uranium are the spins alone, without the orbital moments that spin–orbit coupling brings. The real moments on uranium, and their order, may be quite different, and in many such metals they vanish."]}, "run_times": {"this_property": ["r²SCAN single point with independent-particle optics (10 atoms, 448 k-points, 123 empty bands, spin-polarised): 72 min on 16 vCPUs (AMD EPYC)."]}}